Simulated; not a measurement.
{"formula": "Mg5ZnO6", "space_group": "C2/m", "property": "point defect", "of": {"defect": "Mg on Zn's site"}, "method": {"name": "DD-RSH-CAM supercell at one k-point, with the atoms held where r²SCAN left them after a search in PBEsol, and corrected for its size", "program": "VASP 6.6.1, with our DFT code for the band gap and the permittivities, and pydefect 0.10.1 for the correction"}, "notes": ["Charges from +2 to −2 were calculated, in a supercell of 96 atoms whose images lie 10.3 Å apart. There, at one mean-value k-point, away from Γ, VASP relaxed 16 defect structures with PBEsol, and then, with r²SCAN, the best at each charge that the defect held. A relaxation stops, often at its first step in the second functional, once it is predicted to gain under 4 meV more in the first or 8 meV in the second, and that gain is counted. One that runs out of steps may have up to 50 meV left. The size correction (after Kumagai and Oba) uses a static permittivity of 11.3 to 11.4 by axis.", "An electron that might trap itself beside it wasn't sought. This Mg has no valence electron left to give once the defect's charge is 0, so at +2 the further holes are on the host's atoms. Only the nearest neighbours are listed, so longer bonds may be left out.", "In our tests on nine oxides of Zn, Cd or main-group metals, DD-RSH-CAM's gap was always wider than the measured one, by 0.7 eV on average. So this gap may be too wide, and levels may lie nearer one edge or both than is given.", "The remaining notes are on the crystal's structure and ground state.", "The gap in r²SCAN is typically 20 to 30% too narrow, by our tests."], "caution": "Some of these results are doubtful; see the notes after them.", "structure": {"cell": {"a": 5.164, "b": 8.94, "c": 5.163, "beta": 109.51}, "sites": [["Mg", "2a", 0, 0, 0], ["Mg", "4g", 0, 0.3346, 0], ["Mg", "4h", 0, 0.1669, 0.5], ["Zn", "2d", 0, 0.5, 0.5], ["O", "4i", 0.2467, 0, 0.7535], ["O", "8j", 0.2472, 0.1687, 0.2479]], "relaxed_in": "r²SCAN", "starting_structure": "a calculated one from the Alexandria database"}, "values": {"host_band_gap_eV": 7.44, "stable_charges": null, "transition_levels": [{"charges": "+2/+1", "above_valence_band_eV": null, "below_conduction_band_eV": null}, {"charges": "+1/0", "above_valence_band_eV": null, "below_conduction_band_eV": null}]}, "ground_state": {"method": "r²SCAN", "program": "our DFT code", "energy_above_hull_meV_per_atom": 15, "magnetic_order": "none"}, "notes_on_the_results": {"notes": ["VASP then ran DD-RSH-CAM on three of the defect's structures and on the perfect cell, with the atoms held. Those are the states that were stable in r²SCAN or might become so, and the hybrid hasn't tested any other charge. The valence-band top is the perfect cell's highest level, moved by r²SCAN's step from its k-point to the true top, and the gap of 7.4 eV is DD-RSH-CAM's by our DFT code. DD-RSH-CAM's share of exact exchange falls from 100% at short range to 31% at long range, which is the inverse of the crystal's electronic permittivity, and is half way between at 0.3 Å.", "The study in r²SCAN has these doubts. A hole traps itself beside it by 0.02 eV, and in the perfect crystal by 0.55 eV, so the defect hardly binds it, and the energy and levels at a charge of +1 aren't counted. The hybrid ran only on its structures, so a level beside a charge of +1 isn't settled here either.", "As the Fermi level rises through the gap, the defect's charge seems to go from +2 to +1, then 0. (+2/+1) isn't settled, and came out 0.20 eV above the valence-band top and 7.23 eV below the conduction-band bottom. (+1/0) isn't settled, and came out 0.61 eV above the valence-band top and 6.83 eV below the conduction-band bottom. No negative state was found to be stable in the gap.", "Counting from the valence-band top, the study from r²SCAN's energies, in HSE06's gap of 5.5 eV, has (+1/0) at 0.02 eV. That puts (+1/0) 5.49 eV below HSE06's conduction-band bottom. That study's energy at a charge of +1 isn't plain r²SCAN's, whose self-interaction tends to spread a carrier. The trapped hole's energy is taken from its orbital, as calculated in the same structure without that carrier. Not all of that study's levels are settled.", "At a charge of 0, it has 6 O at 2.11 Å, where Zn had 6 O at 2.13 Å. At a charge of +1, with one unpaired electron and 69% of the atoms' spin on one O, it has 6 O at 2.02 to 2.17 Å, where Zn had 6 O at 2.13 Å. At a charge of +2, it has 6 O at 1.94 to 2.17 Å, where Zn had 6 O at 2.13 Å, and lies 0.3 Å off the site.", "At a charge of +2, DD-RSH-CAM leaves a force of 1.6 eV/Å, net of any in the perfect cell, on an atom, so that state might gain up to some tenths of an eV by relaxing.", "That near the valence-band top, and at so high a charge, (+2/+1) may not lie in the gap at all, given the error of the correction for the cell's size."], "on_the_method": {"known_error": "This sort of defect wasn't checked systematically, but donors' levels deeper than 0.1 eV were 0.4 eV from measured ones on average, and anion vacancies' 0.2 eV."}}, "run_times": {"this_property": ["Our DFT code, r²SCAN DFPT permittivity and Born charges with their ground state (12 atoms, 84 k-points, further k-points of its own for the field's response): 10 s on 16 vCPUs (AMD EPYC).", "Our DFT code, RPA@r²SCAN dielectric matrix at one q-point with its ground state (12 atoms, 5 k-points, 1,008 empty bands, 150 eV screening cutoff): 6 s on 16 vCPUs (AMD EPYC).", "Our DFT code, DD-RSH-CAM single point (12 atoms, 60 k-points): 23 s on 16 vCPUs (AMD EPYC).", "Our DFT code, DD-RSH-CAM's screened stand-in single point with band energies (12 atoms, 60 k-points, bands at 2 k-points): 42 s on 16 vCPUs (AMD EPYC).", "Our DFT code, r²SCAN single point (12 atoms, 84 k-points): 6 s on 4 vCPUs (AMD EPYC).", "Our DFT code, HSE06 single point with band energies (12 atoms, 60 k-points, bands at 2 k-points): 35 s on 16 vCPUs (AMD EPYC).", "Our DFT code, r²SCAN single point with band energies (12 atoms, 192 k-points, bands at 4 k-points): 11 s on 4 vCPUs (AMD EPYC).", "Our DFT code, r²SCAN DFPT Γ-point phonons, permittivity and Born charges with their ground state (12 atoms, 84 k-points, further k-points of its own for the field's response): 22 s on 16 vCPUs (AMD EPYC).", "pydefect, finite-size charge corrections, 20 runs: 2 to 3 s each on 4 vCPUs, summing to 41 s.", "Its runs, timed or not, include those on the perfect crystal, and the semilocal search for the defect's structures."]}}